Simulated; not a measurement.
{"formula": "BaGe2F6", "space_group": "C2/c", "property": "Bader charges", "method": {"name": "r²SCAN, with Bader's analysis of the density", "program": "our DFT code", "known_error": "In our tests on over 100 crystals, our DFT code's and VASP's mean charges of an element differed by 0.01 e in the median, and by about 0.3 e at most, in perchlorates, where our DFT code's match a calculation with all the electrons."}, "notes": ["A Bader charge is not an oxidation state: in a salt it's usually smaller, and in an alloy it also counts how the atoms share the space.", "Our own script averages the atoms' charges, and gives any maximum of the density on a bond between two like atoms of a non-metal or metalloid to those atoms.", "The remaining notes are on the crystal's structure and ground state.", "The gap of a halide in r²SCAN is typically 25 to 35% too narrow, by our tests."], "values": {"mean_charges_e": {"Ba": 1.77, "Ge": 1.48, "F": -0.79}, "mean_basin_volumes_Å3": {"Ba": 24.5, "Ge": 22.4, "F": 15.0}}, "structure": {"cell": {"a": 11.579, "b": 8.097, "c": 8.505, "beta": 126.75}, "sites": [["Ba", "4e", 0, 0.1492, 0.25], ["Ge", "8f", 0.1665, 0.3982, 0.7481], ["F", "8f", 0.1075, 0.3884, 0.1582], ["F", "8f", 0.141, 0.031, 0.0837], ["F", "8f", 0.1976, 0.3661, 0.5592]], "relaxed_in": "r²SCAN", "starting_structure": "a calculated one from the Alexandria database"}, "ground_state": {"method": "r²SCAN", "program": "our DFT code", "energy_above_hull_meV_per_atom": 60, "magnetic_order": "none"}, "run_times": {"this_property": ["Our DFT code, r²SCAN single point with Bader charges (18 atoms, 120 k-points): 10 s on 16 vCPUs (AMD EPYC)."]}}